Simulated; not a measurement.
{"formula": "LaBi3O4Cl4", "space_group": "Amm2", "property": "refractive index and optical absorption", "method": {"name": "r²SCAN with spin–orbit coupling, by independent particles, with the shift that would give HSE06's gap without the coupling, and without excitons, local fields or phonons", "program": "dft", "known_error": "In our tests it missed 15 measured gaps of compounds of Tl, Pb or Bi by 0.4 eV on average, mostly too low, and eight refractive indices were 4% too high."}, "notes": ["Each transition is smeared by 0.1 eV, which limits how well an onset is placed.", "r²SCAN misplaces the f levels of La, so the transitions from or to them are unreliable.", "The remaining notes are on the crystal's structure and ground state.", "With spin–orbit coupling a gap in r²SCAN is usually too narrow, so it needn't be nearer the real one than the gap without."], "values": {"refractive_index_at_long_wavelengths": 2.28, "electronic_permittivity": 5.2, "refractive_index_at_589_nm": 2.38, "refractive_index_at_589_nm_by_polarisation": {"along a": 2.44, "along b": 2.43, "along c": 2.25}, "birefringence_at_long_wavelengths": 0.159, "birefringence_at_589_nm": 0.18, "abbe_number": 18, "onset_of_direct_absorption_at_1_per_μm_eV": 3.6, "onset_above_band_gap_eV": 0.38, "onset_of_direct_absorption_at_10_per_μm_eV": 4.18, "direct_absorption_at_589_nm_per_μm": 0, "efficiency_of_an_ideal_solar_cell_0.5_μm_thick_by_direct_absorption_percent": 1.0}, "structure": {"cell": {"a": 3.96, "b": 7.894, "c": 14.75}, "sites": [["La", "2a", 0, 0, 0], ["Bi", "2a", 0, 0, 0.4808], ["Bi", "4e", 0.5, 0.244, 0.8206], ["O", "2b", 0.5, 0, 0.402], ["O", "2b", 0.5, 0, 0.9033], ["O", "4d", 0, 0.2422, 0.4016], ["Cl", "2a", 0, 0, 0.2208], ["Cl", "2a", 0, 0, 0.7275], ["Cl", "4e", 0.5, 0.244, 0.0776]], "relaxed_in": "r²SCAN", "starting_structure": "a calculated one, made by putting other elements into a structure from the Materials Project or the Crystallography Open Database and relaxing it with the learned potential PET-OMat"}, "ground_state": {"method": "r²SCAN", "program": "dft", "energy_above_hull_meV_per_atom": 5, "magnetic_order": "none"}, "notes_on_the_results": {"notes": ["Every transition is moved up by 0.56 eV, which without the coupling would make the least direct gap 3.70 eV, as in HSE06. The coupling narrows r²SCAN's least direct gap by 0.43 eV, to 2.71 eV, which the shift makes 3.27 eV. It narrows r²SCAN's band gap by 0.43 eV, and the same change turns the 3.66 eV in HSE06 into 3.23 eV.", "Direct absorption that is under 1 per μm, but can still matter in a thick piece, begins at the least direct gap of 3.27 eV.", "Some polarisation reaches 1 per μm at 3.48 eV, and at 3.83 eV all of them do, a spread of 0.36 eV. By axis, it is first reached at 3.82 eV along a, 3.83 eV along b and 3.48 eV along c.", "Up to 10 eV, the mean ε₂, smoothed by 0.1 eV, has peaks of 6.8 at 5.5 eV and 7.0 at 7.3 eV.", "Without the coupling, by the same functional and shift, absorption would reach 1 per μm at 4.07 eV, which is 0.41 eV above its band gap of 3.66 eV; the spread between polarisations would be 0.48 eV; the index at 589 nm would be 2.31; the Abbe number would be 23.3; a film's efficiency would be 0.1%.", "The remaining notes are on the crystal's structure and ground state.", "Without spin–orbit coupling, a wide gap in r²SCAN of an oxide of Bi is typically within about 10% of the measured edge of absorption."]}, "run_times": {"this_property": ["r²SCAN single point, 2 runs (12 atoms): 12 s (54 k-points) and 18 s (168 k-points) on 4 vCPUs.", "HSE06 single point with band energies (12 atoms, 32 k-points, bands at 2 k-points): 21 s on 16 vCPUs (AMD EPYC).", "r²SCAN+SOC single point with band energies (12 atoms, 54 k-points, with a search for the band edges over many further k-points): 13 s on 16 vCPUs (Intel Xeon).", "r²SCAN+SOC single point with independent-particle optics (12 atoms, 60 k-points, 3,840-point k-mesh for the optics, 224 bands): 10 min on 16 vCPUs (AMD EPYC).", "r²SCAN single point with independent-particle optics (12 atoms, 60 k-points, 3,840-point k-mesh for the optics, 112 bands): 1.9 min on 16 vCPUs (AMD EPYC).", "r²SCAN single point with independent-particle optics (12 atoms, 72 k-points, 112 bands, k·p interpolation between the k-points): 60 s on 4 vCPUs (AMD EPYC).", "Together these used 3.5 vCPU-hours."]}}